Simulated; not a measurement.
{"formula": "Cs2HgPuBr6", "space_group": "Pmmn", "property": "magnetic ground state among collinear orders", "method": {"name": "r²SCAN+U (U = 1 eV on Pu)", "program": "dft", "known_error": "Our tests don't give its error for the magnetic order of a compound of Np or Pu, and it can choose the wrong order, or give one to a crystal that really has none."}, "notes": ["The moments are spins alone, and a site's is that within a sphere whose radius is about 0.4 of its atom's shortest bond.", "A label such as Br1 counts that element's sites, in the structure's order.", "The values with spin–orbit coupling rest on a further run, with no atom moved and the spins started along c. All the others leave it out. A small change in an actinide's spin doesn't show that the coupling matters little.", "The moments on plutonium are the spins alone, without the orbital moment, which opposes the spin and is usually as large or larger. The real moments on plutonium, and their order, may be quite different, or they may vanish. With five 5f electrons plutonium's real moment is about 1 μB at most, and with six it is zero, so a larger spin here doesn't mean a larger real moment."], "caution": "Some of these results are doubtful; see the notes after them.", "structure": {"origin_choice": 2, "cell": {"a": 7.917, "b": 11.912, "c": 9.968}, "sites": [["Cs", "4e", 0.25, 0.0231, 0.1853], ["Hg", "2a", 0.25, 0.25, 0.6679], ["Pu", "2b", 0.25, 0.75, 0.8196], ["Br", "4e", 0.25, 0.5166, 0.821], ["Br", "4f", 0.0065, 0.25, 0.3675], ["Br", "4f", 0.5026, 0.25, 0.9824]], "relaxed_in": "r²SCAN+U (U = 1 eV on Pu)", "starting_structure": "a calculated one from the Alexandria database"}, "values": {"magnetic_order": "antiferromagnetic", "kind_of_order_is_decided_in_this_method": true, "net_moment_μB_per_formula_unit": 0.0, "site_moments_μB": {"Pu": [4.11, -4.11], "Br1": [0.04, -0.04], "Br2": [0.04, -0.04], "Br3": [0.04, -0.04]}, "with_spin_orbit": {"sizes_of_spin_moments_μB": {"Pu": 3.89}}, "without_it_on_the_same_k_points": {"sizes_of_spin_moments_μB": {"Pu": 4.11}}, "list_of_orders": [{"order": "the ground state's order (spins opposed in none of the Pu–Pu pairs at 7.92 Å, none at 8.00 Å and all at 9.58 Å)", "energy_meV_per_magnetic_atom": -3.6}, {"order": "spins opposed in none of the Pu–Pu pairs at 7.92 Å, half at 8.00 Å and half at 9.58 Å", "energy_meV_per_magnetic_atom": -2.6}, {"order": "spins opposed in none of the Pu–Pu pairs at 7.92 Å, all at 8.00 Å and none at 9.58 Å", "energy_meV_per_magnetic_atom": -1.7}, {"order": "spins opposed in all of the Pu–Pu pairs at 7.92 Å, half at 8.00 Å and half at 9.58 Å", "energy_meV_per_magnetic_atom": -0.8}, {"order": "parallel spins", "energy_meV_per_magnetic_atom": 0}]}, "ground_state": {"method": "r²SCAN+U", "program": "dft", "energy_above_hull_meV_per_atom": 129}, "notes_on_the_results": {"notes": ["By their coarse meshes of k-points, the list's energies can be several meV off.", "Spins are parallel out to 8.00 Å, and opposed in all of the Pu–Pu pairs at 9.58 Å and in all at 9.97 Å. The spins form (001) layers 3.6 to 6.4 Å apart, two up and two down. With its spins parallel, the net moment is 4.00 μB per formula unit, which counts the spin outside the spheres too.", "This is the lowest state found from six collinear starts. The list's distances and energies, per Pu, are from rougher runs with fewer k-points, on the structure relaxed from parallel spins. With the full k-points, and relaxed only where that promised a gain, this state lies 3.6 meV per Pu below parallel spins. Relaxing this order promised next to no gain, so its structure is the one to which the parallel start relaxed. The list leaves out further states, from −0.6 up.", "The electrons with a U may settle in several states, and this is the lowest that a search found in this cell.", "The ground state's band edges weren't searched for again with spin–orbit coupling, so its gap with that may be too wide."]}}